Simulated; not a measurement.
{"formula": "Er5Ge3C", "space_group": "P6_3/mcm", "property": "surface energy and work function", "of": {"face": "(1 0 -1 1)", "termination": "half a plane of C, with Er at 0.15 Å beneath it as cut"}, "method": {"name": "r²SCAN on a slab", "program": "our DFT code", "known_error": "In our r²SCAN tests, work functions were 0.2 eV too low on average and up to 0.7 (37 faces of 16 crystals), and five elements' mean surface energies within 21% of measurement; compounds' are untested."}, "notes": ["The surface stress is rough: in our test on one face of a metal, it went from 0.8 to 1.9 N/m with the mesh and the thickness.", "The cut leaves half of one plane on each side, and a face that ends in a whole plane can have very different values.", "The cut breaks 22.3 Er–Ge (2.97 to 3.58 Å), 3.7 Er–C (2.44 Å) and 2.5 Er–Er (3.20 Å) bonds per nm², for the two new faces together.", "The slab is bare and stoichiometric. A learned potential (PET-OMat) chose its cut and starting positions, from which r²SCAN relaxed it. A reconstruction may have been missed, and no other thickness was tried.", "The remaining notes are on the crystal's structure and ground state.", "Er is calculated as trivalent, with its 4f electrons held in the core, so their moment and levels are left out. Its PAW file is pslibrary's, regenerated with an added f projector that was set by agreement with VASP."], "caution": "Some of these results are doubtful; see the notes after them.", "values": {"surface_energy_J_per_m2": 1.23, "work_function_eV": 2.91, "tensile_surface_stress_averaged_over_directions_N_per_m": 0.4, "outer_atoms_move_out_from_slab_middle_A": {"C": -1.0}}, "structure": {"cell": {"a": 8.357, "c": 6.41}, "sites": [["Er", "4d", "1/3", "2/3", 0], ["Er", "6g", 0.2199, 0, 0.25], ["Ge", "6g", 0.5895, 0, 0.25], ["C", "2b", 0, 0, 0]], "relaxed_in": "r²SCAN", "starting_structure": "a calculated one from the Materials Project", "slab": {"atoms": 108, "thickness_A": 14.4, "surface_cell": {"a": 10.53, "b": 15.83, "gamma": 75.7}}}, "ground_state": {"method": "r²SCAN", "program": "our DFT code", "energy_above_hull_meV_per_atom": 15, "magnetic_order_without_4f_moments": "none"}, "notes_on_the_results": {"notes": ["Relaxing forms new C–C bonds of 1.40 Å.", "It moves C atoms by up to 1.8 Å, so the values are of a face that has rearranged, and may no longer end as it was cut.", "Another cut of this face gives 1.27 J/m², as the mean of its two sides."]}, "run_times": {"this_property": ["The learned potential PET-OMat, first guess at the structure, which DFT may not use (18 atoms): 8 s on 4 vCPUs (AMD EPYC).", "The learned potential PET-OMat, screening and relaxations of candidate slabs, 3 runs (at most 112 atoms): from 1.8 min (1 face) to 7.5 min (12 faces) on 16 vCPUs, summing to 13 min.", "Our DFT code, r²SCAN relaxation in a fixed cell (72 atoms, 15 k-points, cell with vacuum, 9 steps): 2.9 min on 16 vCPUs (AMD EPYC 9R45).", "Our DFT code, r²SCAN relaxation in a fixed cell (108 atoms, 12 k-points, cell with vacuum, 9 steps): 14 s on one H100 GPU.", "Our DFT code, r²SCAN single point, 2 runs (cell with vacuum): 8 s (72 atoms, 28 k-points) and 11 s (108 atoms, 24 k-points) on one H100 GPU.", "Our DFT code, r²SCAN single point, 2 runs: 3.3 min (18 atoms, 567 k-points) and 4.5 min (36 atoms, 308 k-points) on 4 vCPUs (Intel Xeon Platinum 8375C).", "Our DFT code, r²SCAN single point (36 atoms, 336 k-points): 1.7 min on 16 vCPUs (AMD EPYC).", "Our DFT code, r²SCAN relaxation in a fixed cell, 2 runs (cell with vacuum, 6 steps): 2.4 min (36 atoms, 30 k-points) and 6.0 min (54 atoms, 20 k-points) on 16 vCPUs (Intel Xeon).", "Our DFT code, r²SCAN single point, 3 runs: from 3.5 min (36 atoms, 63 k-points, cell with vacuum) to 6.0 min (54 atoms, 42 k-points, cell with vacuum) on 16 vCPUs (Intel Xeon), summing to 14 min.", "Together these used 11 vCPU-hours and 33 s of an H100.", "These runs were for 4 cuts of its faces together."]}}